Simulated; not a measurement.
{"formula": "Cu2HgSiTe2Se2", "space_group": "Fmm2", "property": "effective masses", "method": {"name": "r²SCAN+rVV10 without spin–orbit coupling or phonons, as the bare bands' conductivity masses, averaged over each edge's carriers at 300 K", "program": "The DFT code and BoltzTraP2 26.3.1"}, "notes": ["A carrier's mass is the harmonic mean over directions.", "The distance to the next band is the least at one k-point, among the states within 0.1 eV of the edge.", "Spin–orbit coupling on its heavy atoms can change the masses markedly.", "Coordinates of k are in the reciprocal axes of the conventional cell.", "The remaining notes are on the crystal's structure and ground state.", "r²SCAN+rVV10 puts Cu's and Ag's filled d levels too high, so such a compound's gap is typically 0.6 to 1.1 eV too narrow, and can close.", "With spin–orbit coupling a gap in r²SCAN+rVV10 is usually too narrow, so it needn't be nearer the real one than the gap without."], "caution": "Some of these results are doubtful; see the notes after them.", "values": {"electron_mass_mₑ": 0.14, "electron_masses_by_direction_mₑ": {"along b": 0.089, "along a": 0.15, "along c": 0.35}, "electron_density_of_states_mass_mₑ": 0.16, "effective_density_of_conduction_states_at_300_K_per_cm3": 1.5e+18, "conduction_bottom_at": "zone-boundary point k = (1, 0, 0)", "distance_to_the_next_conduction_band_eV": 1.86, "hole_mass_mₑ": 0.74, "hole_masses_by_direction_mₑ": {"along a": 0.47, "along c": 0.73, "along b": 1.7}, "hole_density_of_states_mass_mₑ": 1.3, "effective_density_of_valence_states_at_300_K_per_cm3": 3.7e+19, "valence_top_at": "Γ", "distance_to_the_next_valence_band_eV": 0.0}, "structure": {"cell": {"a": 8.385, "b": 8.45, "c": 11.228}, "sites": [["Cu", "8b", 0.25, 0.25, 0], ["Hg", "4a", 0, 0, 0.2388], ["Si", "4a", 0, 0, 0.7257], ["Te", "8c", 0, 0.2257, 0.873], ["Se", "8d", 0.2225, 0, 0.6039]], "relaxed_in": "r²SCAN+rVV10", "starting_structure": "a calculated one from the Open Quantum Materials Database"}, "ground_state": {"method": "r²SCAN+rVV10", "program": "dft", "energy_above_hull_meV_per_atom": 37, "magnetic_order": "none"}, "notes_on_the_results": {"notes": ["The gap of these bands, 0.12 eV, is well under HSE06's with spin–orbit coupling, 0.59, so a light band's mass is probably too light."], "on_the_method": {"known_error": "These bands' gap is far from HSE06's, which our tests don't cover, and a light band's mass can then be off by a factor of two or more."}}, "run_times": {"this_property": ["r²SCAN+rVV10 single point with band energies (8 atoms, 128 k-points, bands at 48 k-points): 20 s on 4 vCPUs (AMD EPYC).", "r²SCAN+rVV10 single point with band energies, 5 runs (8 atoms, 128 k-points): from 17 s (bands at 260 k-points) to 20 s (bands at 270 k-points) on 16 vCPUs (AMD EPYC), summing to 91 s.", "BoltzTraP2, band interpolation and Boltzmann transport (8 atoms, 4 bands, 796 irreducible k-points): 21 s on 4 vCPUs (AMD EPYC).", "Together these used 27 vCPU-minutes."]}}